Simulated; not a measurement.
{"formula": "Sr3Pt2Al9", "space_group": "Immm", "property": "plasma frequency and Fermi velocity", "method": {"name": "r²SCAN", "program": "The DFT code and BoltzTraP2 26.3.1", "known_error": "In our tests on 28 metals, its plasma frequencies missed the measured ones by 13% in the median and were mostly too high, most of all in the magnets Fe and FeSn, at 1.7 and 2.6 times the measured."}, "notes": ["BoltzTraP2 interpolated the bands from 2236 irreducible k-points. The sums over the Fermi surface are at 300 K, without spin–orbit coupling. The plasma frequency is Drude's, unscreened. All electrons are taken to have one mean free path λ, which isn't calculated. Correlations that make electrons heavier are left out."], "structure": {"cell": {"a": 4.402, "b": 10.526, "c": 12.777}, "sites": [["Sr", "2a", 0, 0, 0], ["Sr", "4i", 0, 0, 0.3141], ["Pt", "4h", 0, 0.2323, 0.5], ["Al", "2d", 0.5, 0, 0.5], ["Al", "8l", 0, 0.2845, 0.1129], ["Al", "8l", 0, 0.349, 0.3266]], "relaxed_in": "r²SCAN", "starting_structure": "a calculated one from the Alexandria database"}, "values": {"plasma_frequency_eV": 3.59, "rms_fermi_velocity_1e5_m_per_s": 5.08, "resistivity_times_mean_free_path_1e-16_ohm_m2": 20.9, "lowest_plasma_frequency_eV": 2.53, "highest_plasma_frequency_eV": 4.46, "resistivity_times_mean_free_path_along_best_axis_1e-16_ohm_m2": 14.1, "resistivity_times_mean_free_path_along_worst_axis_1e-16_ohm_m2": 38.1}, "ground_state": {"method": "r²SCAN", "program": "dft", "energy_above_hull_meV_per_atom": 122, "magnetic_order": "none"}, "notes_on_the_results": {"notes": ["The plasma frequency is 4.46 eV along a, 3.50 along b and 2.53 along c, with a root mean square of 3.59. On their own k-mesh, these sums have 0.40 states per eV and atom at the Fermi level.", "The resistivity times λ is 14.1 × 10⁻¹⁶ Ω m² along a, 21.6 along b and 38.1 along c, with a harmonic mean of 20.9."]}, "run_times": {"this_property": ["r²SCAN single point with band energies, 10 runs (14 atoms, 135 k-points): from 8 s (bands at 54 k-points) to 59 s (bands at 1,118 k-points) on 16 vCPUs, summing to 4.7 min.", "BoltzTraP2, band interpolation and Boltzmann transport, 5 runs (14 atoms, 8 bands): from 2 s (54 irreducible k-points) to 29 s (2,236 irreducible k-points) on 4 vCPUs (AMD EPYC), summing to 46 s.", "Together these used 78 vCPU-minutes."]}}